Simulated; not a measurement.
{"title": "SiH₃Cl(g) → SiH₂Cl* + H*, at neighbouring atoms of two dimers in one row (bare Si and bare Si) on Si(001)-2×1", "sort": "dissociative adsorption", "process": "epitaxy on Si from the vapour, or its doping, pretreatment or contamination", "equation": "SiH₃Cl(g) → SiH₂Cl* + H*", "surface": "Si(001)-2×1: rows of dimers, eight to a cell. It is clean. The site is neighbouring atoms of two dimers in one row (Si and Si), which are bare. In the equation, * marks a group on the surface.", "molecules": ["chlorosilane"], "series": [{"series": "dissociative adsorption, as the reaction changes (crystal: Si; face: (001)-2×1; cover of the other sites: none; at neighbouring atoms of two dimers in one row (bare Si and bare Si))", "what_changes": "the reaction", "here": "SiH₃Cl(g) → SiH₂Cl* + H*"}, {"series": "dissociative adsorption, as the site changes (reaction: SiH₃Cl(g) → SiH₂Cl* + H*; crystal: Si; face: (001)-2×1; cover of the other sites: none)", "what_changes": "the site", "here": "at neighbouring atoms of two dimers in one row (bare Si and bare Si)"}, {"series": "dissociative adsorption, as the crystal changes (reaction: SiH₃Cl(g) → SiH₂Cl* + H*; face: (001)-2×1; cover of the other sites: none; site: neighbouring atoms of two dimers in one row)", "what_changes": "the crystal", "here": "Si, at neighbouring atoms of two dimers in one row (bare Si and bare Si)"}, {"series": "dissociative adsorption, as the cover of the other sites changes (reaction: SiH₃Cl(g) → SiH₂Cl* + H*; crystal: Si; face: (001)-2×1; at neighbouring atoms of two dimers in one row (bare Si and bare Si))", "what_changes": "the cover of the other sites", "here": "none"}, {"series": "dissociative adsorption, as the site's atoms change (reaction: SiH₃Cl(g) → SiH₂Cl* + H*; crystal: Si; face: (001)-2×1; cover of the other sites: none; site: neighbouring atoms of two dimers in one row)", "what_changes": "the site's atoms", "here": "at neighbouring atoms of two dimers in one row (bare Si and bare Si)"}], "method": {"slab": "The slab has 7 atomic layers, and was built at the bulk's r²SCAN+rVV10 lattice constants. Its lowest two layers are held, as is the underside's ending of H. The top's reconstruction and cover were chosen, and weren't tested against others. For this record DFT relaxed all but the 64 held atoms of the slab's 144 (Si₁₁₂H₃₂), in a periodic cell of 15.37 by 15.37 Å at 90° (2.36 nm²) that is 25 Å high.", "dft": "Plane-wave PAW DFT in our DFT code, with a cutoff of 510 eV (around which the plane waves fade out), the single k-point (0.25, 0.25), Gaussian smearing of 0.02 eV and a dipole correction. Each gas is one molecule in a box, at the same cutoff. Structures were converged on r²SCAN+rVV10's own forces, to 0.03 eV/Å unless a doubt says otherwise, by our optimiser, in which a learned potential only chooses the next point. Each energy is then a single point with a search for lower electronic states, magnetic ones included. The values in HSE06-D3(BJ), rev-vdW-DF2 and RPBE are such single points on r²SCAN+rVV10's structures, and not those methods' own minima or saddles. RPBE has no dispersion term, so can put a state that dispersion binds, as it does a large adsorbed molecule, far too high.", "search": "Paths were searched with the potential PET-MAD (PET-MAD-S 1.6, learned from r²SCAN without spin), with D3(BJ) added. From 2 choices of reacting atoms it relaxed 129 poses with the bonds half made, tried to climb from 21 of them to saddles, and drove the bonds from 10 other starts, and found 7 paths, repeats included. 3 of the lowest paths were then tried in DFT. The record gives one that runs downhill from the gas if there is one, and otherwise the lowest, preferring those without side reactions. Each saddle has a negative curvature in DFT, and was followed down on both sides. A lower path, or another reaction altogether, may exist. Any barrier between the gas and the path's start wasn't searched for in DFT.", "zero_point_terms": "They are harmonic, from the vibrations of 12 atoms at and around the reacting bonds, with all the others held. Each is for r²SCAN+rVV10's own states, and needn't suit a method whose value is between others.", "warnings": "The optimiser's points go through the program's interface for dynamics, which can warn of a trajectory's energy whenever the search jumps to an unrelated structure. A real change of electronic state at a given structure shows against its single point, and is then listed as a doubt."}, "known_errors": ["This sort of step missed our check against measurements. Against 3 measured activation energies of hydrides' and HCl's sticking on Si(001) and Ge(001), with zero-point terms added and the lowest of our mechanisms for each, r²SCAN+rVV10 was off by 0.33 eV on average (98% of their mean size), and too low in each. On the same structures the error was 0.26 eV (77%) in HSE06-D3(BJ), 0.21 eV (62%) in rev-vdW-DF2, 0.19 eV (57%) in RPBE. An apparent activation energy of sticking is only a rough measure of the saddle's energy from the gas.", "In 94 random steps of this kind, a second search with two to four times the tries found a path more than 0.1 eV lower, or one with no barrier, in 6, where barriers averaged 1.0 eV. Six slower ones hadn't ended, and neither search can find a mechanism that wasn't among its routes.", "On our structures, mostly of non-metals, VASP's single points repeated 133 of r²SCAN+rVV10's barriers to 0.008 eV on average (1% of their mean size), and 159 reaction energies to 0.012 eV (1%). A finer k-mesh moved such values by under 0.01 eV on average (under 1%), and by 0.17 eV at most.", "Energies are electronic ones, extrapolated to no smearing, with no zero-point, thermal or entropy terms and no spin–orbit coupling. They hold for this slab and coverage, and the slab's size wasn't varied for this case."], "doubts": ["Some of these results are doubtful; see the notes after them."], "reacting_bonds": {"site_and_mechanism": "SiH₂Cl goes to a surface Si atom and H to the other", "bonds_to_form": ["Si145–Si11", "H147–Si15"], "bonds_to_break": ["Si145–H147"]}, "outcome": "One saddle was found on the path.", "values": [{"quantity": "barrier", "definition": "The energy of the saddle less that of the path's start.", "eV": {"r²SCAN+rVV10": 0.36, "HSE06-D3(BJ)": 0.39, "rev-vdW-DF2": 0.31, "RPBE": 0.46}, "agreement": "The slab's 3 methods with dispersion span 0.08 eV, or 22% of r²SCAN+rVV10's value.", "zero_point_term_to_add_eV": {"r²SCAN+rVV10": -0.06}}, {"quantity": "saddle's energy from the gas", "definition": "The energy of the saddle less that of the reactants apart. It's negative where the saddle lies below the gas's level.", "eV": {"r²SCAN+rVV10": -0.12, "HSE06-D3(BJ)": -0.21, "rev-vdW-DF2": -0.11, "RPBE": 0.45}, "agreement": "The slab's 3 methods with dispersion agree on the sign, and span 0.10 eV, or 83% of r²SCAN+rVV10's value. RPBE, without dispersion, has the opposite sign to r²SCAN+rVV10.", "zero_point_term_to_add_eV": {"r²SCAN+rVV10": -0.03}}, {"quantity": "reverse barrier", "definition": "The energy of the saddle less that of the path's end.", "eV": {"r²SCAN+rVV10": 2.16, "HSE06-D3(BJ)": 2.11, "rev-vdW-DF2": 1.77, "RPBE": 1.78}, "agreement": "The slab's 3 methods with dispersion span 0.39 eV, or 18% of r²SCAN+rVV10's value.", "zero_point_term_to_add_eV": {"r²SCAN+rVV10": -0.07}}, {"quantity": "adsorption energy", "definition": "The energy of the path's start less that of the reactants apart. It's negative where the gas binds, before it reacts. Only places near the reacting sites were searched.", "eV": {"r²SCAN+rVV10": -0.48, "HSE06-D3(BJ)": -0.6, "rev-vdW-DF2": -0.42, "RPBE": -0.02}, "agreement": "The slab's 3 methods with dispersion agree on the sign, and span 0.18 eV, or 38% of r²SCAN+rVV10's value.", "zero_point_term_to_add_eV": {"r²SCAN+rVV10": 0.02}}, {"quantity": "reaction energy", "definition": "The energy of the path's end less that of the reactants apart. It's negative where the step releases energy. The product is the minimum in which this path ends, and may not be the lowest.", "eV": {"r²SCAN+rVV10": -2.28, "HSE06-D3(BJ)": -2.32, "rev-vdW-DF2": -1.87, "RPBE": -1.34}, "agreement": "The slab's 3 methods with dispersion agree on the sign, and span 0.45 eV, or 20% of r²SCAN+rVV10's value. RPBE, without dispersion, has the same sign as r²SCAN+rVV10.", "zero_point_term_to_add_eV": {"r²SCAN+rVV10": 0.04}}], "rate_constants": {"about": "log₁₀ of rates in s⁻¹ over one saddle at one site, by harmonic transition-state theory. Each takes its method's energies, and r²SCAN+rVV10's quantum vibrations of the atoms that the zero-point terms cover, with those under 50 cm⁻¹ raised to that. The spread is that of the methods with dispersion. It isn't the whole error, since tunnelling, other paths, anharmonic motion and the other atoms' entropy are left out. None is given where a barrier is too low for the theory, or from a molecule that the method binds by under 3kT. They haven't been checked against measurements, and aren't rates of growth or etching.", "tables": [{"of": "From the gas over the saddle. It's for a free site and an ideal gas at 1 Torr, and holds while adsorbed molecules mostly desorb again. None is given where they would mostly fill the site.", "rates": [{"celsius": 400, "log10_per_second": {"r²SCAN+rVV10": 2.6, "HSE06-D3(BJ)": 3.2, "rev-vdW-DF2": 2.5, "RPBE": -1.7}, "spread_in_decades": 0.7}, {"celsius": 600, "log10_per_second": {"r²SCAN+rVV10": 2.5, "HSE06-D3(BJ)": 3.0, "rev-vdW-DF2": 2.4, "RPBE": -0.8}, "spread_in_decades": 0.6}, {"celsius": 800, "log10_per_second": {"r²SCAN+rVV10": 2.5, "HSE06-D3(BJ)": 2.9, "rev-vdW-DF2": 2.4, "RPBE": -0.2}, "spread_in_decades": 0.5}, {"celsius": 1000, "log10_per_second": {"r²SCAN+rVV10": 2.5, "HSE06-D3(BJ)": 2.9, "rev-vdW-DF2": 2.5, "RPBE": 0.3}, "spread_in_decades": 0.4}]}, {"of": "From the path's start over the saddle. The molecule can desorb instead, so this doesn't rank gases by how readily they react.", "rates": [{"celsius": 400, "log10_per_second": {"r²SCAN+rVV10": 10.1, "HSE06-D3(BJ)": 9.9, "rev-vdW-DF2": 10.5, "RPBE": null}, "spread_in_decades": 0.6}, {"celsius": 600, "log10_per_second": {"r²SCAN+rVV10": 10.7, "HSE06-D3(BJ)": 10.5, "rev-vdW-DF2": 10.9, "RPBE": null}, "spread_in_decades": 0.4}, {"celsius": 800, "log10_per_second": {"r²SCAN+rVV10": 11.0, "HSE06-D3(BJ)": 10.9, "rev-vdW-DF2": 11.2, "RPBE": null}, "spread_in_decades": 0.3}, {"celsius": 1000, "log10_per_second": {"r²SCAN+rVV10": 11.3, "HSE06-D3(BJ)": 11.1, "rev-vdW-DF2": 11.5, "RPBE": null}, "spread_in_decades": 0.4}]}, {"of": "Backwards from the path's end over the saddle.", "rates": [{"celsius": 400, "log10_per_second": {"r²SCAN+rVV10": -2.8, "HSE06-D3(BJ)": -2.5, "rev-vdW-DF2": 0.1, "RPBE": 0.0}, "spread_in_decades": 2.9}, {"celsius": 600, "log10_per_second": {"r²SCAN+rVV10": 0.8, "HSE06-D3(BJ)": 1.1, "rev-vdW-DF2": 3.1, "RPBE": 3.0}, "spread_in_decades": 2.3}, {"celsius": 800, "log10_per_second": {"r²SCAN+rVV10": 3.1, "HSE06-D3(BJ)": 3.3, "rev-vdW-DF2": 4.9, "RPBE": 4.9}, "spread_in_decades": 1.8}, {"celsius": 1000, "log10_per_second": {"r²SCAN+rVV10": 4.7, "HSE06-D3(BJ)": 4.8, "rev-vdW-DF2": 6.2, "RPBE": 6.1}, "spread_in_decades": 1.5}]}]}, "notes": ["HSE06-D3(BJ)'s values are less sure, since the program warned of the surface before the step, the path's start, the saddle and the path's end (dispersion reference change)."], "states": {"about": "All of these are r²SCAN+rVV10's, unless a key names another method. An atom's number is its place in the cell, and a bonded neighbour is any atom within about 1.3 times the sum of the covalent radii, which at a saddle can be a mere contact. Energies count from the surface before the step, with any arriving gas far away. An imaginary wavenumber is from DFT's curvature along a direction that the optimiser's model gave, so its size is a lower limit. Stiff vibrations are the harmonic ones above 1300 cm⁻¹, of the atoms around the reacting bonds alone. Bader's charges are left out where their basins were doubtful, and on a slab with covalent bonds between like atoms, where their signs can mislead. Löwdin's are on another scale, and are too positive by the electrons that their orbitals miss, as their mean shows. Atoms' moments are Hirshfeld's. A slab's gap and edges are those of the whole thin slab at its k-points, surface states and underside included, so they aren't the material's own. Those points omit Γ, so they can overstate even the slab's gap, and serve only to compare states. Where a molecule has no bound empty level, its LUMO is a state of its box. The dipole is the whole cell's, and is positive where its positive end is on top.", "in_order": [{"state": "the surface before the step", "is": "a minimum", "bonded_neighbours_Å": {"Si11": "Si12 2.34, Si23 2.39, Si27 2.39", "Si15": "Si27 2.33, Si31 2.33, Si16 2.34"}, "loewdin_charges_e": {"Si11": -0.12, "Si15": 0.24, "mean of all atoms": 0.04}, "gap_eV": {"r²SCAN+rVV10": 0.58, "HSE06-D3(BJ)": 0.96}, "band_edges_from_the_vacuum_eV": {"r²SCAN+rVV10": {"highest_filled": -5.34, "lowest_empty": -4.76}, "HSE06-D3(BJ)": {"highest_filled": -5.51, "lowest_empty": -4.55}}, "dipole_e_Å": -0.33}, {"state": "the arriving gas", "is": "a molecule of SiH₃Cl", "lengths_Å": {"Si145–H147": 1.48}, "stiff_vibrations_per_cm": [2246, 2255, 2256], "bonded_neighbours_Å": {"Si145": "H148 1.48, H147 1.48, H149 1.48, Cl146 2.05", "H147": "Si145 1.48"}, "loewdin_charges_e": {"Si145": 0.8, "H147": -0.08, "mean of all atoms": 0.06}, "homo_lumo_gap_eV": {"r²SCAN+rVV10": 7.31, "HSE06-D3(BJ)": 7.88}}, {"state": "the path's start", "is": "a minimum", "energy_eV": -0.48, "lengths_Å": {"Si145–Si11": 4.45, "H147–Si15": 1.77, "Si145–H147": 1.56}, "stiff_vibrations_per_cm": [1799, 2281, 2311], "bonded_neighbours_Å": {"Si11": "Si12 2.34, Si27 2.38, Si23 2.38", "Si15": "H147 1.77, Si31 2.35, Si27 2.35, Si16 2.39", "Si145": "H149 1.47, H148 1.47, H147 1.56, Cl146 2.04", "H147": "Si145 1.56, Si15 1.77"}, "loewdin_charges_e": {"Si11": -0.16, "Si15": 0.23, "Si145": 0.84, "H147": -0.08, "mean of all atoms": 0.04}, "gap_eV": {"r²SCAN+rVV10": 0.62, "HSE06-D3(BJ)": 1.0}, "dipole_e_Å": -0.09}, {"state": "the saddle", "is": "a saddle", "energy_eV": -0.12, "lengths_Å": {"Si145–Si11": 2.93, "H147–Si15": 1.82, "Si145–H147": 1.63}, "angles_deg": {"H147–Si145–Si11": 73, "Si145–H147–Si15": 172}, "imaginary_wavenumber_per_cm": 152, "stiff_vibrations_per_cm": [1437, 2184, 2228], "bonded_neighbours_Å": {"Si11": "Si27 2.35, Si12 2.36, Si23 2.39, Si145 2.93", "Si15": "H147 1.82, Si27 2.33, Si31 2.37, Si16 2.42", "Si145": "H149 1.48, H148 1.49, H147 1.63, Cl146 2.07, Si11 2.93", "H147": "Si145 1.63, Si15 1.82"}, "loewdin_charges_e": {"Si11": -0.1, "Si15": 0.22, "Si145": 0.73, "H147": -0.12, "mean of all atoms": 0.04}, "gap_eV": {"r²SCAN+rVV10": 0.59, "HSE06-D3(BJ)": 0.97}, "dipole_e_Å": -0.25}, {"state": "the path's end", "is": "a minimum", "energy_eV": -2.28, "lengths_Å": {"Si145–Si11": 2.33, "H147–Si15": 1.49, "Si145–H147": 4.04}, "stiff_vibrations_per_cm": [2162, 2209, 2225], "bonded_neighbours_Å": {"Si11": "Si145 2.33, Si23 2.36, Si27 2.36, Si12 2.39", "Si15": "H147 1.49, Si27 2.35, Si31 2.36, Si16 2.40", "Si145": "H148 1.48, H149 1.48, Cl146 2.08, Si11 2.33", "H147": "Si15 1.49"}, "loewdin_charges_e": {"Si11": 0.01, "Si15": 0.16, "Si145": 0.64, "H147": -0.04, "mean of all atoms": 0.04}, "moments_muB": {"cell": 0.0, "Si16": 0.56, "Si12": -0.56}, "gap_eV": {"r²SCAN+rVV10": 0.63, "HSE06-D3(BJ)": 0.99}, "dipole_e_Å": -0.2}]}, "structures": {"about": "Positions in Å of the reacting groups and the atoms that hold them, with the vacuum along +z. The slab is periodic in its plane, so two bonded atoms may be printed a cell apart. The minima and saddles are r²SCAN+rVV10's.", "the path's start": "Si11 8.31 7.70 15.25; Si12 10.53 7.69 14.53; Si15 8.61 11.53 14.65; Si16 10.91 11.53 15.28; Si23 7.79 5.87 13.80; Si27 7.81 9.50 13.78; Si31 7.81 13.56 13.77; Si145 8.47 11.47 17.61; Cl146 6.83 11.40 18.83; H147 7.79 11.58 16.22; H148 9.24 12.70 17.84; H149 9.21 10.20 17.67", "the saddle": "Si11 8.35 7.83 15.12; Si12 10.63 7.73 14.51; Si15 8.59 11.44 14.75; Si16 10.94 11.49 15.31; Si23 7.76 5.89 13.86; Si27 7.82 9.56 13.61; Si31 7.79 13.50 13.88; Si145 7.46 9.50 17.36; Cl146 5.61 8.66 16.97; H147 8.03 10.50 16.21; H148 7.08 10.65 18.22; H149 8.36 8.67 18.20", "the path's end": "Si11 8.44 7.69 14.97; Si12 10.83 7.67 14.91; Si15 8.36 11.55 14.99; Si16 10.76 11.53 14.94; Si23 7.78 5.79 13.74; Si27 7.78 9.62 13.77; Si31 7.80 13.51 13.80; Si145 7.52 7.57 17.11; Cl146 5.45 7.44 16.91; H147 7.86 11.53 16.39; H148 7.80 8.77 17.93; H149 7.96 6.35 17.82"}, "notes_on_the_results": {"doubts": ["A lower electronic state turned up at the path's end, and was relaxed there. The path itself was followed in a higher one."]}, "run_times": ["relaxations with the learned potential PET-MAD and D3(BJ) (144 atoms): 34 s on 8 vCPUs (AMD EPYC).", "r²SCAN+rVV10 relaxation in our DFT code, with the learned potential PET-MAD choosing the steps, 6 runs (144 to 149 atoms): 44 to 426 s each on 16 vCPUs (AMD EPYC).", "r²SCAN+rVV10 single point in our DFT code, with a search for lower electronic states, 9 runs (144 to 149 atoms): 110 to 418 s each on 16 vCPUs (AMD EPYC, Intel Xeon).", "search for the step's paths with the learned potential PET-MAD and D3(BJ) (149 atoms): 4,084 s on 16 vCPUs (AMD EPYC).", "r²SCAN+rVV10 relaxation of a molecule in our DFT code, with the learned potential PET-MAD choosing the steps (5 atoms): 15 s on 8 vCPUs (AMD EPYC).", "r²SCAN+rVV10 single point of a molecule in our DFT code, with a search for lower electronic states (5 atoms): 17 s on 8 vCPUs (AMD EPYC).", "r²SCAN+rVV10 search for saddles and their ends in our DFT code, with the learned potential PET-MAD choosing the steps (149 atoms): 887 s on 16 vCPUs (AMD EPYC).", "rev-vdW-DF2 single point of a molecule in our DFT code, with a search for lower electronic states (5 atoms): 19 s on 8 vCPUs (AMD EPYC).", "RPBE single point of a molecule in our DFT code, with a search for lower electronic states (5 atoms): 10 s on 8 vCPUs (AMD EPYC).", "HSE06-D3(BJ) single point of a molecule in our DFT code, with a search for lower electronic states (5 atoms): 18 s on 8 vCPUs (AMD EPYC).", "rev-vdW-DF2 single point in our DFT code, with a search for lower electronic states (144 atoms): 54 s on 16 vCPUs (AMD EPYC).", "RPBE single point in our DFT code, with a search for lower electronic states (144 atoms): 43 s on 16 vCPUs (AMD EPYC).", "HSE06-D3(BJ) single point in our DFT code, with a search for lower electronic states (144 atoms): 22 s on one H200.", "rev-vdW-DF2 single points on 3 structures in our DFT code, with a search for lower electronic states (149 atoms): 386 s on 16 vCPUs (Intel Xeon).", "RPBE single points on 3 structures in our DFT code, with a search for lower electronic states (149 atoms): 249 s on 16 vCPUs (AMD EPYC).", "HSE06-D3(BJ) single points on 3 structures in our DFT code, with a search for lower electronic states (149 atoms): 58 s on one H200.", "r²SCAN+rVV10 force constants by finite differences in our DFT code, 4 runs (144 to 149 atoms): 349 to 4,720 s each on 16 vCPUs (AMD EPYC, Intel Xeon).", "r²SCAN+rVV10 force constants by finite differences in our DFT code (5 atoms): 81 s on 8 vCPUs (AMD EPYC)."]}